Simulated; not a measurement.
{"formula": "SrWO4", "space_group": "P2_1/c", "property": "orbital make-up of the electronic states", "method": {"name": "r²SCAN, with Löwdin's projections of the states", "program": "our DFT code", "known_error": "In our tests on 61 crystals, our DFT code and VASP agreed within 0.05 eV on a centre and 1 point on a share nine times in ten, but another choice of orbitals often changes a share by 10 to 60% of itself, and typically moves a centre by 0.1 eV, or by 0.3 for an early metal's d and 0.7 for a metal's p."}, "notes": ["Our DFT code projects the states on free atoms' orbitals, made orthogonal by Löwdin's method, and our own script averages over energy, so counts and shares are approximate.", "A shell's centre is the mean energy of the middle 80% of its filled states, over all its element's atoms, and its marks are the means around their 10% and 90% points. Its count includes its share of the bonds, so a formally empty shell has one too.", "What a shell has below the lowest energy that is counted, as in the 2s bands of N, O and F, is left out, so its count can be short.", "Energies are from the valence-band top, and states are counted down to −12 eV. A shell may have gaps between its marks, so its centre is a mean and needn't be a level. Weight in a distant band can pull a mark far out, and the centre too.", "The shares of the highest filled and the lowest empty state are means over any states that are degenerate with them. Those within 0.3 eV can differ, since a flatter band nearby can outweigh that state.", "The rest of the states lies in shells that aren't named, such as most elements' outer s, or in no orbital, as between the atoms. At the lowest empty state it is so large that the named shells are a poor description. Most metals' empty p shells aren't projected on, so their neighbours' counts and shares take in part of that weight.", "The empty d shell of Sr is projected on for the shares, and not for the counts.", "The d shell of Sr is wide enough to take in part of the neighbours' states, so its weight in the filled states can be too high.", "These states are calculated without spin–orbit coupling, which would split W 5d.", "The remaining notes are on the crystal's structure and ground state.", "In a wide-gap oxide of Ti, V, Nb, Ta, Mo or W, the gap in r²SCAN is typically 0 to 15% below the measured edge of absorption, by our tests."], "values": {"filled_shells": {"W 5d": {"electrons_per_atom": 3.2, "centre_eV": -3.29, "lower_mark_eV": -3.8, "upper_mark_eV": -2.6}, "O 2p": {"electrons_per_atom": 4.9, "centre_eV": -1.7, "lower_mark_eV": -3.6, "upper_mark_eV": -0.3}}, "shares_within_0.3_eV_of_the_valence_band_top_percent": {"O 2p": 97, "Sr 4d": 1, "the rest": 2}, "shares_within_0.3_eV_of_the_conduction_band_bottom_percent": {"W 5d": 57, "O 2p": 30, "Sr 4d": 4, "the rest": 8}, "shares_of_the_highest_filled_state_percent": {"O 2p": 98, "the rest": 1}, "shares_of_the_lowest_empty_state_percent": {"W 5d": 32, "O 2p": 16, "Sr 4d": 5, "the rest": 47}}, "structure": {"cell": {"a": 7.137, "b": 7.536, "c": 8.735, "beta": 126.71}, "sites": [["Sr", "4e", 0.1723, 0.1514, 0.2725], ["W", "4e", 0.3159, 0.6653, 0.1966], ["O", "4e", 0.1262, 0.6482, 0.6107], ["O", "4e", 0.1839, 0.0032, 0.7477], ["O", "4e", 0.3368, 0.6044, 0.0112], ["O", "4e", 0.3909, 0.2189, 0.1117]], "relaxed_in": "r²SCAN", "starting_structure": "a guess, made by putting other elements into another crystal's structure, and relaxing or resizing it with learned potentials"}, "ground_state": {"method": "r²SCAN", "program": "our DFT code", "energy_above_hull_meV_per_atom": 65, "magnetic_order": "none"}, "notes_on_the_results": {"notes": ["The remaining notes are on the crystal's structure and ground state.", "The crystal lies 65 meV per atom above another structure of this formula, one from the Materials Project in space group I4_1/a."]}, "run_times": {"this_property": ["Our DFT code, r²SCAN single point with density of states, 2 runs (24 atoms, 4×4×4 k-mesh, 8×8×8 k-mesh for the density of states): 32 to 45 s each on 16 vCPUs (AMD EPYC).", "Of these, the runs added for the analysis of the shells (methods run: r²SCAN) used 12 vCPU-minutes.", "Of these, the runs added for the analysis of the band edges (methods run: r²SCAN) used 8.5 vCPU-minutes.", "A calculation may also rest on runs that weren't added for it."]}}